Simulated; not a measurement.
{"molecule": "BH2(vinyl)", "what": "The cross section and rate for the ionisation of vinylborane by electrons, with its polarisability, in the gas", "formula": "C2H5B", "ligands": {"vinyl": "vinyl"}, "about": "Each species is calculated as one molecule in vacuum, in its lowest form found. Molecules are chosen to fill series, and some have never been made.", "series": ["The ions of MH2(vinyl), in the gas", "The ions of BH2X, in the gas", "The ions of BH₃₋ₙ(vinyl)ₙ, in the gas"], "method": {"structure": "The lowest form found of the neutral, a singlet, from starts that the learned potential OrbMol-v2 proposed. It was relaxed in ωB97X-D3(BJ), in PySCF.", "cross_section": "The binary-encounter-Bethe (BEB) model of Kim and Rudd (Phys. Rev. A 50, 3954), a formula with no fitted constant, on the binding and kinetic energies of Hartree–Fock orbitals from PySCF 2.15.1. Those are in def2-TZVP. The level with the largest share (100%) of the orbital that ωB97X-D3(BJ)'s ion lacks is moved to ωB97M-V's vertical ionisation energy, as is any that lies above that, and the others keep Hartree–Fock's energies, which are often too deep. The rates depend strongly on those levels, so they're rougher than the peak. It's the total over all the ions that a collision gives, but leaves out excitation followed by autoionisation. Orbitals of like energies are listed together.", "on_G₀W₀'s_levels": "The same sum, on ωB97X-D3(BJ)'s orbitals in that basis, with their binding energies from PySCF's G₀W₀ (density-fitted, by analytic continuation), and with no level moved. Each estimates a band of the photoelectron spectrum, without spin–orbit coupling, though beyond about 20 eV a real band often breaks up into satellites. Levels that DFT puts deeper than 40 eV only keep DFT's energies, and are marked so. A level's make-up is Löwdin's, in the free atoms' orbitals.", "dipole_and_polarisability": "ωB97M-V without its VV10 term, in PySCF, with all electrons in x2c-TZVPPall and diffuse functions. The polarisability is the electronic part alone, from the dipole in small static fields."}, "checks_against_measurements": ["On 13 measured peak cross sections of main-group molecules (etchants, CO2 and halides of Si, Ga, Ge and Sn), BEB on Hartree–Fock's levels is off by a mean of 1.54 Å² (20.6%), and it misses the limits that were set beforehand (20% in values, 50% in their differences, and 85% of those with the right sign). Its mean signed error is -9.8%, and its largest is 3.71 Å². Its differences between related molecules are 38% off, and 10 of the 11 that are clearly not zero have the right sign. On those 13, BEB on G₀W₀'s levels is off by 22.7%, and misses the limits too. On 7 more (alcohols, oxides of nitrogen and C2H2), which are too few to judge, the two are off by 12.5% and 20.6%, or 16.1% and 19.5% with a rough value for SiMe4.", "The rates, and the cross sections away from the peak, aren't checked.", "On 240 measured photoelectron bands up to 20 eV, of 50 small closed-shell molecules with no metal (matched in order), G₀W₀ is off by a mean of 0.24 eV (1.6%) and at most 1.0 eV, which passes the limit of 3% that was set beforehand. On 58 measured first bands of closed shells, many with heavy atoms, G₀W₀ is off by a mean of 0.15 eV (1.3%) and at most 0.5 eV, which passes the limit of 3% that was set beforehand. Radicals' aren't checked.", "On 16 measured polarisabilities (of hydrides, halides, three metallocenes and OsO4), ωB97M-V is off by a mean of 0.31 Å³ (3.6%), which passes the limit of 6% that was set beforehand, as do its trends. It had no case like this one, so this counts as unchecked."], "vertical_ionisation_energy_eV": {"ωB97M-V": 10.83, "PBE0-D3(BJ)": 10.84, "r²SCAN-D4": 10.88, "B2GP-PLYP-D3(BJ)": 10.85, "CCSD(T)": 11.02}, "Hartree–Fock_orbitals_[binding_eV,kinetic_eV,electrons]": [[10.6, 24.7, 2, "moved to the ionisation energy"], [12.8, 26.1, 4], [15.3, 29.8, 2], [17.0, 28.7, 2], [18.7, 26.0, 2], [21.9, 34.2, 2], [28.4, 40.4, 2], [206.6, 296.7, 2], [305.7, 435.9, 4]], "BEB_cross_section_Å²": {"12 eV": 0.148, "15 eV": 0.871, "20 eV": 2.46, "30 eV": 4.92, "50 eV": 6.89, "70 eV": 7.27, "100 eV": 7.02, "200 eV": 5.48, "500 eV": 3.18, "1000 eV": 1.92}, "its_peak": {"eV": 72, "Å²": 7.27}, "BEB_rate_coefficient_for_Maxwellian_electrons_m³_per_s": {"kT = 2 eV": {"value": 1.2e-16, "with_the_methods'_highest_and_lowest_ionisation_energies": [1.1e-16, 1.2e-16]}, "kT = 3 eV": {"value": 1.2e-15, "with_the_methods'_highest_and_lowest_ionisation_energies": [1.1e-15, 1.2e-15]}, "kT = 5 eV": {"value": 8.6e-15, "with_the_methods'_highest_and_lowest_ionisation_energies": [8.4e-15, 8.6e-15]}, "kT = 10 eV": {"value": 4.8e-14, "with_the_methods'_highest_and_lowest_ionisation_energies": [4.8e-14, 4.8e-14]}}, "on_G₀W₀'s_levels": {"G₀W₀_levels_[binding_eV,kinetic_eV,electrons,make-up]": [[10.9, 26.6, 2, "91% C 2p"], [12.3, 26.8, 4, "41% H 1s, 30% B 2p"], [14.4, 30.3, 2, "48% C 2p, 34% H 1s"], [15.9, 29.2, 2, "49% C 2p, 33% H 1s"], [17.4, 26.4, 2, "46% C 2p, 30% H 1s"], [19.8, 35.1, 2, "31% C 2s, 28% H 1s"], [24.8, 41.1, 2, "63% C 2s"], [186.3, 296.2, 2, "99% B 1s", "DFT's"], [279.7, 435.4, 4, "99% C 1s", "DFT's"]], "BEB_cross_section_Å²": {"12 eV": 0.126, "15 eV": 1.0, "20 eV": 2.8, "30 eV": 5.49, "50 eV": 7.52, "70 eV": 7.87, "100 eV": 7.57, "200 eV": 5.88, "500 eV": 3.39, "1000 eV": 2.04}, "its_peak": {"eV": 70, "Å²": 7.87}, "BEB_rate_coefficient_for_Maxwellian_electrons_m³_per_s": {"kT = 2 eV": 1.4e-16, "kT = 3 eV": 1.3e-15, "kT = 5 eV": 9.7e-15, "kT = 10 eV": 5.4e-14}, "agreement": "Its first level, at 10.93 eV, is 1% above ωB97M-V's vertical ionisation energy. Its peak is 8% above that on Hartree–Fock's levels, and its rate at kT = 3 eV is 13% above theirs."}, "in_ωB97M-V": {"dipole_moment_D": 1.25, "mean_polarisability_Å³": 6.29}, "atoms_in_ωB97X-D3(BJ)_Å": "B 0.000 0.000 0.000; H 0.126 0.621 1.018; H -1.070 -0.033 -0.537; C 2.408 -0.674 0.051; C 1.228 -0.734 -0.578; H 2.517 -0.108 0.973; H 3.300 -1.175 -0.318; H 1.170 -1.312 -1.498", "run_times": ["ωB97X-D3(BJ) relaxations of a neutral species, with its vibrations, and its single points in four functionals and with spin–orbit coupling, and its ions at that structure, its Hartree–Fock orbitals and its dipole in small fields, in PySCF (8 atoms): 156 s on 4 vCPUs (AMD EPYC).", "ωB97X-D3(BJ) single points of a neutral and its cation, with the neutral's Hartree–Fock orbitals and G0W0 levels, in PySCF (8 atoms): 13 s on 4 vCPUs (AMD EPYC)."]}